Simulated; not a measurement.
{"formula": "CeFeSi2", "space_group": "P-1", "property": "relaxed structure and formation energy", "method": {"name": "r²SCAN", "program": "dft", "known_error": "On magnetic metals in our tests, it missed measured formation enthalpies by 0.08 eV per atom and volumes by 2% on average."}, "notes": ["A learned potential took the relaxation's first steps, and DFT finished it. No distortion of lower symmetry was looked for, except any that an order of spins or orbitals brings, so the crystal may be unstable against one.", "The hull is built from a list of measured and predicted phases of these elements, in the same method. Most of those were relaxed by a learned potential and then loosely by DFT, which in a few left the potential's cell as it was.", "In our tests the cohesive energies of 22 transition metals missed by 0.4 eV per atom on average, and a compound carries its elements' errors in proportion.", "The states at the Fermi level are averaged over about 0.1 eV.", "A label such as Si1 counts that element's sites, in the structure's order.", "The formation energy is relative to fcc Ce, ferromagnetic bcc Fe and diamond Si.", "r²SCAN leaves the 4f electron of trivalent Ce at the Fermi level, which can make an insulator a metal. A partly filled 4f shell has several states in r²SCAN, and a calculation can end in one that is up to 0.1 eV per atom above the lowest. r²SCAN puts the magnetic metals Cr, Fe and Co too low in energy beside many of their compounds, so one that has been made can seem unstable, most of all where that element is among its competing phases. In our tests, the formation energies of CoSb, Co₂P, Zr₂Co, HfCo₂, FeGe, FeSi and Cr₃Si lay about 0.1 to 0.2 eV per atom above measured ones, but those of Pt's alloys with Cr or Fe (CrPt₃, FePt, FePt₃ and Fe₃Pt) lay about as far below.", "r²SCAN can give a metal moments that are too large, or that the real one lacks, and can choose the wrong order.", "The moment on Ce is the spin alone, without the orbital moment, which opposes the spin and is usually larger."], "structure": {"cell": {"a": 4.044, "b": 4.317, "c": 8.089, "alpha": 75.62, "beta": 89.85, "gamma": 89.85}, "sites": [["Ce", "2i", 0.2484, 0.3876, 0.2079], ["Fe", "2i", 0.2504, 0.1132, 0.6118], ["Si", "2i", 0.2501, 0.0484, 0.9063], ["Si", "2i", 0.2496, 0.6744, 0.5029]], "relaxed_in": "r²SCAN", "before_relaxation": {"source": "a calculated one from the Materials Project", "space_group": "Cmcm", "cell": {"a": 4.027, "b": 16.733, "c": 3.999}, "sites": [["Ce", "4c", 0, 0.1106, 0.25], ["Fe", "4c", 0, 0.3247, 0.25], ["Si", "4c", 0, 0.4599, 0.25], ["Si", "4c", 0, 0.7502, 0.25]]}}, "values": {"formation_energy_eV_per_atom": -0.592, "energy_above_hull_meV_per_atom": 0, "cohesive_energy_eV_per_atom": 5.09, "band_gap_eV": 0.0, "states_at_fermi_level_per_eV_per_atom": 0.67, "unenhanced_sommerfeld_coefficient_mJ_per_K2_per_mol_of_atoms": 1.58, "density_g_per_cm3": 6.12, "volume_Å3_per_atom": 17.1, "magnetic_order": "antiferromagnetic", "kind_of_order_is_decided_in_this_method": true, "net_moment_μB_per_formula_unit": 0.0, "dimensions_of_bonding": 3, "is_polar": false, "nearest_neighbours_Å": {"Fe–Si": 2.28, "Ce–Si": 2.95}, "neighbours": {"Ce": "10 Si at 2.95 to 3.39 Å, 5 Fe at 3.05 to 3.53 Å and 2 Ce at 3.83 and 3.84 Å", "Fe": "5 Si at 2.28 to 2.36 Å, 2 Fe at 3.02 and 3.04 Å and 3 Ce (1 at 3.05, 1 at 3.06 and 1 at 3.19 Å)", "Si1": "1 Fe at 2.33 Å, 2 Si at 2.50 Å and 6 Ce at 3.06 to 3.26 Å", "Si2": "4 Fe (1 at 2.28, 2 at 2.32 and 1 at 2.36 Å), 2 Si at 2.53 Å and 4 Ce at 2.95 to 3.39 Å"}, "lowest_mixture_of_other_formulas": [{"formula": "CeFe2Si2", "space_group": "I4/mmm", "share_of_atoms": 0.481, "formation_energy_eV_per_atom": -0.51, "structure_is_from": "our own calculations"}, {"formula": "Ce6Si11", "space_group": "C2", "share_of_atoms": 0.327, "formation_energy_eV_per_atom": -0.7, "structure_is_from": "our own calculations"}, {"formula": "Ce2Fe3Si5", "space_group": "Ibam", "share_of_atoms": 0.192, "formation_energy_eV_per_atom": -0.518, "structure_is_by_analogy": true}], "energy_above_that_mixture_meV_per_atom": -18}, "notes_on_the_results": {"notes": ["The crystal's structure is within 0.1 Å of space group P2_1/m.", "The crystal's relaxation began in space group Cmcm with 8 atoms in the primitive cell, and didn't keep that symmetry.", "Another structure of this formula, one from the Materials Project in space group Cmcm, lies 4 meV per atom above the crystal, which counts as a tie, and has nearly the same volume.", "Against the structure on which the magnetic orders were first compared, the lowest one's relaxation shifts atoms by up to 0.35 Å."]}, "run_times": {"relaxation_and_ground_state": ["r²SCAN single point, 19 runs (8 atoms): from 23 s (320 k-points, light settings) to 7.8 min (320 k-points, spin-polarised, light settings) on 4 vCPUs (AMD EPYC), summing to 43 min.", "r²SCAN single point, 26 runs (spin-polarised): from 24 s (16 atoms, 160 k-points, light settings) to 9.4 min (16 atoms, 384 k-points) on 16 vCPUs (AMD EPYC), summing to 45 min.", "r²SCAN relaxation, 10 runs (spin-polarised): from 62 s (8 atoms, 280 k-points, 4 steps) to 7.7 min (16 atoms, 135 k-points, 16 steps) on 16 vCPUs (AMD EPYC), summing to 41 min.", "r²SCAN relaxation (16 atoms, 147 k-points, spin-polarised, 14 steps): 36 min on 32 vCPUs (AMD EPYC).", "r²SCAN relaxation, with its SCF unconverged (16 atoms, 147 k-points, spin-polarised): 3.7 min on 16 vCPUs (AMD EPYC).", "r²SCAN single point with band energies, 2 runs (16 atoms, 360 k-points, bands at 240 k-points, spin-polarised): 5.8 to 8.0 min each on 16 vCPUs (AMD EPYC).", "Together these used 50 vCPU-hours."]}}